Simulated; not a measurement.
{"formula": "Na2Ti2As2O", "space_group": "I4/mmm", "property": "refractive index and optical absorption", "method": {"name": "r²SCAN by independent particles, moved to HSE06's gap, without excitons, local fields, phonons or spin–orbit coupling", "program": "dft", "known_error": "We have no test on magnets, and in our tests on 54 other crystals with direct gaps over 1.2 eV, it missed the refractive index measured below the gap by 3% on average."}, "notes": ["In a magnet one shift for all transitions is crude, and those within an ion's own shell, which colour many such crystals, are missing. Its magnetic order, with its orbitals, has less symmetry than the given structure, and so adds to any difference between polarisations. Domains, or warmth, would average that part out.", "HSE06 can hold up moments and open a false gap in a compound that is really a metal, as many with one d electron or a mixed valence are.", "The onsets share the error of HSE06's gap. In our tests on seven magnetic oxides of Ti or V, HSE06's gap was 0.9 to 2.2 eV wider than the measured one.", "The remaining notes are on the crystal's structure and ground state.", "r²SCAN can choose the wrong magnetic order, or give one to a crystal that really has none."], "caution": "The crystal's structure or ground state is in some doubt; see the notes after the results.", "values": {"refractive_index_at_long_wavelengths": 4.95, "electronic_permittivity": 24.5, "refractive_index_at_589_nm": 2.78, "refractive_index_at_589_nm_by_polarisation": {"across c": 2.75, "along c": 2.99}, "birefringence_at_long_wavelengths": 2.359, "birefringence_at_589_nm": 0.247, "abbe_number": null, "onset_of_direct_absorption_at_1_per_μm_eV": 0.49, "onset_above_band_gap_eV": 0.19, "onset_of_direct_absorption_at_10_per_μm_eV": 0.61, "direct_absorption_at_589_nm_per_μm": 28, "efficiency_of_an_ideal_solar_cell_0.5_μm_thick_by_direct_absorption_percent": 4.7}, "structure": {"cell": {"a": 4.065, "c": 15.22}, "sites": [["Na", "4e", 0, 0, 0.1811], ["Ti", "4c", 0, 0.5, 0], ["As", "4e", 0, 0, 0.3818], ["O", "2a", 0, 0, 0]], "relaxed_in": "r²SCAN", "starting_structure": "a calculated one from the Materials Project"}, "ground_state": {"method": "r²SCAN", "program": "dft", "energy_above_hull_meV_per_atom": 0, "magnetic_order": "antiferromagnetic"}, "notes_on_the_results": {"notes": ["Every transition is moved up by 0.17 eV, which makes the least direct gap 0.49 eV, as in HSE06. The band gap in HSE06 is 0.29 eV, and without phonons nothing is absorbed between the two.", "The transition across r²SCAN's least direct gap is weak: its Kane energy 2|p|²/m is 0.08 eV, as a mean over polarisations (0.12 across c and 0.00 along c). The first transition at that point whose mean Kane energy is 1 eV or more lies 2.59 eV higher.", "Some polarisation reaches 1 per μm at 0.49 eV, and at 0.77 eV all of them do, a spread of 0.28 eV. By axis, it is first reached at 0.49 eV across c and 0.77 eV along c.", "Up to 7 eV, the mean ε₂, smoothed by 0.1 eV, has peaks of 30 at 0.8 eV, 7.3 at 2.0 eV and 12 at 3.4 eV.", "Light of 589 nm lies above the direct gap, so the index there is the real part of a complex one, which we haven't tested and which can change fast with the wavelength. The mean index doesn't rise from 656 nm to 486, where it is 3.08 and 2.99, so it has no Abbe number.", "Sunlight (AM1.5G) offers 69.0 mA/cm² above the band gap of 0.29 eV, of which a film 500 nm thick on a mirror, with no reflection at its front, absorbs 66.7 by direct transitions. With only the radiative loss of a perfect absorber with that gap, a film's efficiency would be 4.7%.", "The remaining notes are on the crystal's structure and ground state.", "In its magnetic order, a distortion shifts atoms by up to 0.03 Å, which is averaged out in the structure that is given.", "Without a U, the gap in r²SCAN of a compound with moments on an open d shell can be several times too narrow."]}, "run_times": {"this_property": ["HSE06 single point with band energies, 2 runs (28 atoms, 18 k-points, spin-polarised): 74 s (bands at 7 k-points) and 1.7 min (bands at 11 k-points) on 32 vCPUs (AMD EPYC).", "PBEsol+U single point, 2 runs (28 atoms, 9 k-points, spin-polarised): 11 to 14 s each on 4 vCPUs (Intel Xeon 6975P-C).", "PBEsol+U search for the lowest filling of the orbitals (28 atoms, 9 k-points, spin-polarised, light settings): 14 min on 4 vCPUs (Intel Xeon 6975P-C).", "HSE06 single point with band energies (28 atoms, 18 k-points, bands at 11 k-points, spin-polarised): 20 min on 32 vCPUs (AMD EPYC).", "r²SCAN single point with independent-particle optics (28 atoms, 100 k-points, 296 bands, k·p interpolation between the k-points, spin-polarised): 12 min on 4 vCPUs (Intel Xeon 6975P-C).", "r²SCAN single point with independent-particle optics (28 atoms, 100 k-points, 1 k-point for the optics, 74 empty bands, spin-polarised): 6.8 min on 4 vCPUs (Intel Xeon Platinum 8259CL).", "Together these used 14 vCPU-hours."]}}